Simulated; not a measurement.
{"formula": "Nb2Co3Ga2", "space_group": "R3m", "property": "Bader charges", "method": {"name": "r²SCAN, with Bader's analysis of the density", "program": "our DFT code", "known_error": "In our tests on over 100 crystals, our DFT code's and VASP's mean charges of an element differed by 0.01 e in the median, and by about 0.3 e at most, in perchlorates, where our DFT code's match a calculation with all the electrons."}, "notes": ["Sites are numbered by element in the order of the structure's list, and are given only where an element's atoms differ by 0.05 e or more.", "A range is over the atoms of one site, which the magnetic order or its distortion makes unlike.", "A Bader charge is not an oxidation state: in a salt it's usually smaller, and in an alloy it also counts how the atoms share the space.", "Our own script averages the atoms' charges, and gives any maximum of the density on a bond between two like atoms of a non-metal or metalloid to those atoms.", "Electrons between the atoms, as in an electride, count as an atom's unless the density has a maximum there.", "The remaining notes are on the crystal's structure and ground state.", "r²SCAN puts the magnetic metals Cr, Fe and Co too low in energy beside many of their compounds, so one that has been made can seem unstable, most of all where that element is among its competing phases.", "r²SCAN can give a metal moments that are too large, or that the real one lacks, and can choose the wrong order."], "caution": "The crystal's structure or ground state is in some doubt; see the notes after the results.", "structure": {"cell": {"a": 4.114, "c": 19.999}, "sites": [["Nb", "3a", 0, 0, 0], ["Nb", "3a", 0, 0, 0.4893], ["Co", "3a", 0, 0, 0.1228], ["Co", "3a", 0, 0, 0.618], ["Co", "3a", 0, 0, 0.8712], ["Ga", "3a", 0, 0, 0.2499], ["Ga", "3a", 0, 0, 0.7422]], "relaxed_in": "r²SCAN", "starting_structure": "a calculated one, made by putting other elements into a structure from the Materials Project or the Crystallography Open Database and relaxing it with the learned potential PET-OMat"}, "values": {"mean_charges_e": {"Nb": 1.15, "Co": -0.72, "Ga": -0.08}, "charges_of_unlike_sites_e": {"Nb1": 1.19, "Nb2": 1.12, "Co1": -0.95, "Co2": -0.85, "Co3": {"from": -0.4, "to": -0.29}, "Ga1": 0.0, "Ga2": -0.16}, "mean_basin_volumes_Å3": {"Nb": 14.0, "Co": 13.6, "Ga": 14.5}}, "ground_state": {"method": "r²SCAN", "program": "our DFT code", "energy_above_hull_meV_per_atom": 66, "magnetic_order": "ferrimagnetic"}, "notes_on_the_results": {"notes": ["The remaining notes are on the crystal's structure and ground state.", "In its magnetic order, a distortion shifts atoms by up to 0.03 Å, which is averaged out in the structure that is given."]}, "run_times": {"this_property": ["Our DFT code, r²SCAN single point with Bader charges (28 atoms, 216 k-points, spin-polarised): 9.6 min on 16 vCPUs (AMD EPYC)."]}}